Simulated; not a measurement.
{"formula": "MgSn2O3", "space_group": "Pnma", "property": "point defect", "of": {"defect": "N on O's site", "site": ["O", "4c", 0.088, 0.25, 0.0513]}, "method": {"name": "r²SCAN supercell at one k-point, searched from several starting structures in PBEsol, relaxed in VASP, given its energies by single points in our DFT code, corrected for its size, and set against HSE06's band edges", "program": "VASP 6.6.1 for the supercells' structures, with our DFT code for their energies, our DFT code for the band edges and the permittivity, and pydefect 0.10.1 for the correction", "known_error": "Twenty-four acceptors' levels were 0.26 eV from measured ones on average, and mostly too deep; formation energies were 0.5 eV off for Schottky and Frenkel pairs, nearly all in halides, and a like calculation of neutral oxygen vacancies was 0.8 eV off. All those tests but the oxygen vacancies' had VASP's energies for the supercells, and not our DFT code's. The cells weren't relaxed again in our DFT code, which would usually change the energies only slightly."}, "notes": ["Only the nearest neighbours are listed, so longer bonds may be left out.", "The remaining notes are on the crystal's structure and ground state.", "The gap in r²SCAN is typically 20 to 30% too narrow, by our tests."], "caution": "Some of these results are doubtful; see the notes after them.", "values": {"host_band_gap_eV": 1.62, "stable_charges": [0, -1], "further_charges_may_be_stable": true, "transition_levels": [{"charges": "0/-1", "above_valence_band_eV": null, "below_conduction_band_eV": null}], "formation_energy_with_fermi_level_at_valence_band_top_eV": {"0": null, "-1": 2.58}, "formation_energy_with_fermi_level_in_mid_gap_eV": 1.77, "growth_for_these_energies": {"favours_the_defect": "most", "chemical_potentials_from_elements_at_0_K_eV": {"N": -1.03, "O": -2.8}, "in_equilibrium_with": ["the phases into which the crystal would decompose, in its place", "N₂ gas at 1000 K and 1 bar", "elemental Sn", "solid SnO₂ from the Materials Project"]}}, "structure": {"cell": {"a": 6.298, "b": 3.62, "c": 16.485}, "sites": [["Mg", "4c", 0.2205, 0.25, 0.1681], ["Sn", "4c", 0.2677, 0.25, 0.5037], ["Sn", "4c", 0.3571, 0.25, 0.8326], ["O", "4c", 0.0409, 0.25, 0.2675], ["O", "4c", 0.088, 0.25, 0.0513], ["O", "4c", 0.1771, 0.25, 0.6346]], "relaxed_in": "r²SCAN", "starting_structure": "a calculated one from the Open Quantum Materials Database"}, "ground_state": {"method": "r²SCAN", "program": "our DFT code", "energy_above_hull_meV_per_atom": 101, "magnetic_order": "none"}, "notes_on_the_results": {"notes": ["Charges from +1 to −1 were calculated, in a supercell of 96 atoms whose images lie 9.6 Å apart. There, at one mean-value k-point, away from Γ, VASP relaxed ten defect structures with PBEsol, and then, with r²SCAN, the best at each charge that the defect held. A relaxation stops, often at its first step in the second functional, once it is predicted to gain under 4 meV more in the first or 8 meV in the second, and that gain is counted. One that runs out of steps may have up to 50 meV left. The size correction (after Kumagai and Oba) uses a static permittivity of 12 to 20 by axis. Of three sites it is on the one that is lowest at a charge of −1, by 0.10 and 0.23 eV in PBEsol. Its other charges were started only there, and on another site its levels may differ.", "Aligned by the mean electrostatic potential, HSE06's valence-band top lies 0.23 eV below r²SCAN's, and its conduction-band bottom 0.12 eV above r²SCAN's, whose gap is 1.27 eV with the supercell's settings. These values leave out spin–orbit coupling, which hardly changes the ground state's gap. Unless it is said below, a deep level stays put while those edges move, so its depth changes by that edge's shift.", "The formation energies and levels are from single points in our DFT code with r²SCAN, at the same k-point, on the structures that VASP relaxed: the perfect cell's and the defect's at charges of +1, 0 and −1. The elements' energies are our DFT code's too, as the chemical potentials are. The structures, the spins, the orbitals that decide which states count, the trapped hole's binding and the band masses are VASP's. So are r²SCAN's own gap and band edges above.", "The level (0/−1) isn't settled: at a charge of 0, the search for a trapped hole found only one that has at most a quarter of its orbital on any one atom, and whose depth this method can't give. It isn't known whether the defect can turn positive.", "At a charge of −1, it has 1 Mg at 2.10 Å and 3 Sn at 2.13 Å, where O had 1 Mg at 2.10 Å and 3 Sn at 2.17 to 2.21 Å.", "These energies put the crystal 101 meV per atom above its competing phases of other formulas, so it is taken as level with them, which narrows the chemical potentials' range or fixes them.", "These further numbers aren't settled. A state at a charge of 0 isn't counted, since a carrier might trap itself more deeply. If it is counted, then by r²SCAN's own states, at +1, 0 and −1, (0/−1) lies 0.03 eV above the valence-band top. A carrier in a wide orbital is counted from its band edge there, and moves with it from r²SCAN to HSE06. The energy of a hole in a wide orbital depends on the cell. At its one k-point, the perfect crystal's highest filled level lies 0.36 eV below the valence-band top. At a charge of 0 the search for a trapped hole found one that is bound by 0.28 eV, but only 12% of it lies on its leading atom. The distortion that traps the hole costs 0.34 eV, so that its light would peak at 1.01 eV.", "These numbers aren't settled, and are only for information. With the Fermi level at the valence-band top, the formation energy came out at 2.54 eV or less at a charge of 0. A bound isn't a run's energy, but that of the next charge with a weakly bound carrier added.", "With the Fermi level at the valence-band top, the formation energy is 2.80 eV at a charge of +1. By these runs that charge is never stable, and in a larger cell the defect may not keep it.", "N₂ and O₂ are taken as no richer than at 1000 K and 1 bar, and all else is at 0 K. No growth is in equilibrium with so unstable a crystal. Its own atoms' chemical potentials are on average 0.10 eV higher than those that are used, and one element's may be many times that, which would shift the formation energies, but not the levels."]}, "run_times": {"this_property": ["Our DFT code, r²SCAN single point (24 atoms, 30 k-points): 14 s on 4 vCPUs (AMD EPYC).", "Our DFT code, HSE06 single point with band energies (24 atoms, 64 k-points, bands at 1 k-point): 2.7 min on 32 vCPUs (AMD EPYC).", "Our DFT code, r²SCAN single point with band energies (24 atoms, 64 k-points, bands at 4 k-points): 30 s on 4 vCPUs (AMD EPYC).", "Our DFT code, r²SCAN DFPT Γ-point phonons, permittivity and Born charges with their ground state (24 atoms, 48 k-points, 231-point k-mesh for the density and further k-points of its own for the field's response): 4.8 min on 16 vCPUs (AMD EPYC).", "pydefect, finite-size charge corrections, 13 runs: 2 to 6 s each on 4 vCPUs, summing to 40 s.", "Our DFT code, r²SCAN single point, 4 runs (96 atoms, 1 k-point): from 57 s to 4.8 min (spin-polarised) on 4 vCPUs (Intel Xeon), summing to 9.7 min.", "Its runs, timed or not, include those on the perfect crystal, and any on an element, but not those behind its hull of competing phases."]}}